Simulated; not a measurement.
{"formula": "Mn2Zn3Ga", "space_group": "C2/m", "property": "relaxed structure and formation energy", "method": {"name": "r²SCAN", "program": "dft", "known_error": "On magnetic metals in our tests, it missed measured formation enthalpies by 0.08 eV per atom and volumes by 2% on average. Its competing phases and elements may have used any of our builds. Put on one zero, their energies agreed within 0.13 meV per atom in nine of ten, but about one magnetic run in fifty ended in another state."}, "notes": ["A learned potential took the relaxation's first steps, and DFT finished it. No distortion of lower symmetry was looked for, except any that an order of spins or orbitals brings, so the crystal may be unstable against one.", "The hull is built from a list of measured and predicted phases of these elements, in the same method. Most of those were relaxed by a learned potential and then loosely by DFT, which in a few left the potential's cell as it was.", "In our tests the cohesive energies of 22 transition metals missed by 0.4 eV per atom on average, and a compound carries its elements' errors in proportion.", "The states at the Fermi level are averaged over about 0.1 eV.", "A label such as Mn1 counts that element's sites, in the structure's order.", "The formation energy is relative to antiferromagnetic δ-Mn (lower in r²SCAN than its usual form), hcp Zn and α-Ga.", "Our list of phases has no other structure of this formula, so none was compared.", "A non-collinear magnetic order, of which none was calculated, may be lower.", "r²SCAN can give a metal moments that are too large, or that the real one lacks, and can choose the wrong order.", "r²SCAN's large moments on Mn made several metals' volumes over 5% too large in our tests."], "caution": "Some of these results are doubtful; see the notes after them.", "values": {"formation_energy_eV_per_atom": -0.106, "energy_above_hull_meV_per_atom": 40, "cohesive_energy_eV_per_atom": 2.39, "band_gap_eV": 0.0, "states_at_fermi_level_per_eV_per_atom": 0.46, "unenhanced_sommerfeld_coefficient_mJ_per_K2_per_mol_of_atoms": 1.09, "density_g_per_cm3": 7.22, "volume_Å3_per_atom": 14.41, "magnetic_order": "antiferromagnetic", "kind_of_order_is_decided_in_this_method": true, "net_moment_μB_per_formula_unit": 0.0, "dimensions_of_bonding": 3, "is_polar": false, "nearest_neighbours_Å": {"Zn–Zn": 2.42, "Zn–Ga": 2.47, "Mn–Mn": 2.76}, "neighbours": {"Mn1": "2 Mn at 2.76 and 2.77 Å, 10 Zn at 2.78 to 2.83 Å and 2 Ga at 2.80 Å", "Mn2": "2 Mn at 2.76 Å, 8 Zn at 2.81 to 2.85 Å and 4 Ga (1 at 2.81 and 3 at 2.82 Å)", "Zn1": "2 Zn at 2.42 and 2.77 Å, 3 Ga (2 at 2.47 and 1 at 2.79 Å) and 6 Mn (1 at 2.80, 4 at 2.81 and 1 at 2.82 Å)", "Zn2": "4 Zn (2 at 2.44, 1 at 2.73 and 1 at 2.77 Å), 1 Ga at 2.47 Å and 6 Mn (2 at 2.78, 2 at 2.83 and 2 at 2.85 Å)", "Zn3": "4 Zn (2 at 2.44, 1 at 2.45 and 1 at 2.73 Å), 1 Ga at 2.75 Å and 6 Mn (1 at 2.81, 4 at 2.82 and 1 at 2.83 Å)", "Ga": "5 Zn (3 at 2.47, 1 at 2.75 and 1 at 2.79 Å) and 6 Mn (2 at 2.80, 1 at 2.81 and 3 at 2.82 Å)"}, "shortest_distances_of_other_pairs_Å": {"Ga–Ga": 3.73}, "lowest_mixture_of_other_formulas": [{"formula": "MnZn3", "space_group": "Pm-3m", "share_of_atoms": 0.667, "formation_energy_eV_per_atom": -0.101, "structure_is_from": "the Materials Project"}, {"formula": "MnGa", "space_group": "P4/mmm", "share_of_atoms": 0.333, "formation_energy_eV_per_atom": -0.236, "structure_is_from": "the Materials Project"}], "energy_above_that_mixture_meV_per_atom": 40}, "structure": {"cell": {"a": 9.185, "b": 4.268, "c": 9.184, "beta": 106.13}, "sites": [["Mn", "4i", 0.1245, 0, 0.126], ["Mn", "4i", 0.3742, 0, 0.3761], ["Zn", "4i", 0.0811, 0, 0.4164], ["Zn", "4i", 0.1663, 0, 0.8378], ["Zn", "4i", 0.4156, 0, 0.0825], ["Ga", "4i", 0.3344, 0, 0.6691]], "relaxed_in": "r²SCAN", "before_relaxation": {"source": "a calculated one from the Alexandria database", "space_group": "C2/m", "cell": {"a": 9.145, "b": 4.235, "c": 9.132, "beta": 106.56}, "sites": [["Mn", "4i", 0.1239, 0, 0.1265], ["Mn", "4i", 0.3731, 0, 0.3762], ["Zn", "4i", 0.0799, 0, 0.4151], ["Zn", "4i", 0.1655, 0, 0.8369], ["Zn", "4i", 0.4139, 0, 0.0804], ["Ga", "4i", 0.3342, 0, 0.67]]}}, "notes_on_the_results": {"notes": ["In its magnetic order, a distortion strains the crystal by up to 0.6% and shifts atoms by up to 0.01 Å, which is averaged out in the structure that is given."]}, "run_times": {"relaxation_and_ground_state": ["The learned potential PET-OMat, first guess at the structure, which DFT may not use (12 atoms): 11 s on 4 vCPUs (AMD EPYC).", "r²SCAN single point (12 atoms, 64 k-points, spin-polarised): 21 s on 4 vCPUs (Intel Xeon).", "r²SCAN single point, 33 runs (spin-polarised): from 7 s (12 atoms, 288 k-points, light settings) to 78 s (12 atoms, 576 k-points) on 16 vCPUs, summing to 12 min.", "r²SCAN relaxation, 4 runs (spin-polarised): from 14 s (12 atoms, 240 k-points, 5 steps) to 2.9 min (24 atoms, 288 k-points, 4 steps) on 16 vCPUs, summing to 5.5 min.", "r²SCAN single point with band energies (24 atoms, 288 k-points, bands at 400 k-points, spin-polarised): 2.2 min on 16 vCPUs (AMD EPYC).", "Together these used 5.2 vCPU-hours."]}}